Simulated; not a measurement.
{"formula": "Ba5PtAg2O", "space_group": "Cmc2_1", "property": "band gap", "method": {"name": "HSE06, without phonons or spin–orbit coupling", "program": "dft", "known_error": "In our tests HSE06 closed several narrow gaps, of up to 0.3 eV, and an optical one of 0.75 eV. A zero can also be false where the real crystal has a lower symmetry."}, "notes": ["The calculation keeps the crystal's symmetry, so it could miss a gap that needs orbitals or charges to order, or atoms to pair."], "structure": {"cell": {"a": 4.574, "b": 20.111, "c": 14.401}, "sites": [["Ba", "4a", 0, 0.003, 0], ["Ba", "4a", 0, 0.1552, 0.245], ["Ba", "4a", 0, 0.1777, 0.6125], ["Ba", "4a", 0, 0.2055, 0.9071], ["Ba", "4a", 0, 0.4624, 0.227], ["Pt", "4a", 0, 0.306, 0.2627], ["Ag", "4a", 0, 0.3716, 0.5642], ["Ag", "4a", 0, 0.3847, 0.9152], ["O", "4a", 0, 0.0522, 0.6472]], "relaxed_in": "r²SCAN", "starting_structure": "a calculated one from the Alexandria database"}, "values": {"band_gap_eV": 0.0, "band_gap_with_spin_orbit_eV": null}, "ground_state": {"method": "r²SCAN", "program": "dft", "energy_above_hull_meV_per_atom": 52, "band_gap_eV": 0.0, "band_gap_with_spin_orbit_eV": 0.0, "magnetic_order": "none"}, "notes_on_the_results": {"notes": ["HSE06 with spin–orbit coupling wasn't run, since so plain a metal would have no gap with it either."]}, "run_times": {"this_property": ["HSE06 single point with band energies (18 atoms, 24 k-points, bands at 9 k-points): 74 s on 32 vCPUs (Intel Xeon).", "HSE06 single point (18 atoms, 24 k-points): 58 s on 32 vCPUs (Intel Xeon).", "Together these used 70 vCPU-minutes."]}}